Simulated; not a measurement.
{"material": "amorphous Al₄₆Ba₂₀Mg₁₉Si₁₅ oxynitride with 16% N", "nominal_atomic_percent": {"Al": 20.2, "Ba": 8.78, "Mg": 8.34, "N": 8.98, "O": 47.12, "Si": 6.59}, "how_its_cells_were_made": "The learned potential PET-MAD-S 1.6 cooled 6 melts of about 101 atoms (starting temperature 3300 to 4200 K) at 72 to 91 K/ps, with its pressure corrected to DFT's, to 45% of their starting temperature, and then to 300 K in a few ps. VASP, in r²SCAN+rVV10 without spin, then relaxed each glass's atoms and volume at 0 K. Springs kept the hot anions from pairing. So fast a quench leaves more disorder than a real glass has, and the composition may really crystallise or unmix.", "cell": "Number 5 of 6. One cell's values scatter about the glass's.", "atoms_in_the_cell": {"Al": 19, "Ba": 8, "Mg": 8, "N": 9, "O": 45, "Si": 7}, "structure": {"method": "A learned potential's quench, last relaxed in r²SCAN+rVV10 by our DFT code.", "cubic_cell_side_angstrom": 10.893, "positions_angstrom": {"Al": [[8.36, 8.33, 2.77], [0.44, 1.66, 2.78], [8.73, 8.83, 10.87], [10.59, 8.2, 6.38], [2.58, 2.63, 0.68], [5.08, 1.63, 10.31], [10.18, 6.52, 1.01], [10.46, 3.27, 0.17], [7.77, 2.79, 9.76], [0.93, 10.89, 6.47], [1.01, 5.67, 7.33], [1.4, 4.28, 4.52], [7.11, 0.14, 8.78], [6.99, 5.51, 2.92], [4.96, 10.2, 7.85], [8.68, 6.02, 6.86], [10.03, 6.32, 3.94], [5.11, 4.45, 0.18], [2.42, 8.6, 7.8]], "Ba": [[4.96, 6.02, 8.19], [4.73, 2.39, 3.31], [2.16, 8.15, 3.93], [5.41, 8.04, 0.76], [6.1, 8.01, 5.28], [2.42, 2.69, 8.01], [9.86, 2.62, 6.94], [7.89, 0.8, 2.08]], "Mg": [[10.1, 6.98, 9.19], [2.2, 5.53, 10.42], [5.61, 2.55, 7.4], [9.48, 3.62, 2.91], [7.08, 0.44, 5.65], [10.36, 10.11, 9.0], [3.28, 0.45, 5.64], [2.92, 10.87, 1.13]], "N": [[9.7, 8.55, 7.88], [6.79, 9.96, 7.23], [0.11, 9.63, 5.36], [5.93, 4.75, 4.33], [0.73, 6.87, 10.89], [6.66, 5.1, 1.13], [8.68, 6.96, 10.81], [7.4, 7.15, 7.54], [8.06, 9.7, 9.48]], "O": [[8.1, 4.51, 6.07], [9.52, 2.61, 9.79], [10.15, 2.3, 1.58], [10.44, 0.23, 3.21], [4.03, 6.45, 5.54], [3.17, 4.22, 4.28], [5.03, 3.28, 9.5], [6.02, 10.75, 4.06], [5.43, 0.12, 9.41], [4.86, 10.82, 1.66], [3.31, 1.36, 10.57], [1.31, 3.62, 10.86], [7.81, 2.97, 3.64], [7.03, 7.26, 3.01], [2.42, 9.91, 6.67], [1.29, 7.42, 6.9], [9.01, 0.69, 5.4], [1.99, 1.56, 1.95], [3.4, 10.8, 3.83], [6.55, 2.37, 5.71], [10.48, 9.29, 10.87], [0.24, 0.59, 7.95], [6.73, 1.96, 0.08], [1.55, 8.94, 9.29], [7.89, 9.27, 1.41], [0.32, 3.1, 3.79], [4.16, 5.87, 10.68], [4.59, 8.6, 3.11], [7.35, 1.84, 8.32], [8.57, 9.42, 4.09], [8.74, 5.31, 3.39], [9.94, 7.46, 2.54], [10.16, 5.59, 7.84], [2.13, 9.12, 1.02], [1.65, 1.45, 5.8], [4.17, 8.62, 8.09], [9.65, 6.91, 5.53], [2.2, 5.33, 8.52], [4.53, 0.85, 7.04], [0.78, 5.79, 3.81], [4.52, 4.01, 6.56], [1.06, 4.35, 6.22], [4.03, 3.47, 1.17], [9.56, 4.78, 0.78], [7.65, 4.56, 9.64]], "Si": [[1.09, 8.53, 10.82], [4.38, 4.92, 5.19], [7.15, 3.68, 4.98], [9.78, 10.44, 4.55], [4.77, 10.2, 3.18], [7.96, 8.72, 7.96], [7.99, 5.4, 0.1]]}}, "density": {"method": "The volume that VASP's r²SCAN+rVV10 gave after the learned potential's quench.", "known_error": "It was 4% from the measured density (root mean square) in 45 oxide glasses and dense films.", "g_per_cm3": 3.66}, "thermal_conductivity": {"method": "Calculated by the harmonic theory of Allen and Feldman, in r²SCAN+rVV10 without spin, by our plane-wave PAW DFT code. That relaxed the cell's atoms again at its volume, to 0.003 eV/Å, and found its force constants by perturbation theory, at 500 eV and Γ. They were interpolated to 4×4×4 wavevectors, with the long-ranged forces of the Born charges. A mode's diffusivity sums its couplings to the others by the heat flux, and we gave that sum's delta function a Gaussian's standard deviation of 1.4 meV, which is four spacings of the lower half of the modes. The modes have Bose–Einstein statistics, and the structure is frozen at every temperature. Anharmonicity, the long free paths of sound waves, any electrons' heat and a film's interfaces are left out.", "known_error": "It usually reads low, and it failed its check on films. For about 55 bulk oxide glasses at room temperature, it gave a median 0.8 of the measured value, and 0.65 to 1.1 for eight in ten. About a quarter of those were measured as diffusivities, which we multiplied by our own heat capacities. For 19 oxide and nitride films the median was 0.8 too, but that range was 0.5 to 1.6, and it predicted the changes between one laboratory's films no better than assuming none. In–Zn and In–Ga–Zn oxides read 0.45 to 0.75, and no oxide of Hf or Zr could be checked. Other temperatures are nearly unchecked, and the cold values can be much lower still, as Si₃N₄'s was at 100 K.", "at_300_k_w_per_m_k": 0.828, "along_x_y_and_z_at_300_k_w_per_m_k": [0.915, 0.833, 0.736], "by_temperature_w_per_m_k": {"100 K": 0.375, "150 K": 0.549, "200 K": 0.674, "250 K": 0.763, "300 K": 0.828, "400 K": 0.911, "500 K": 0.958, "600 K": 0.988}}, "dielectric_response": {"method": "Perturbation theory in r²SCAN+rVV10 by our DFT code, on a shifted 2×2×2 mesh, with the ions' part from the harmonic modes at Γ. One soft mode can dominate that part in a cell.", "known_error": "These weren't themselves checked against measurements. In 356 oxide cells both constants were a median 2% above those of a method in VASP, whose static constant erred by about 25% against measured oxides. That one was 1.6 to 1.8 times too high for five of nine films with much La or Zr, and only 0.4 to 0.6 of the four highest measured constants, those of Nb₂O₅, SrTa₂O₆, LaLuO₃ and a bismuth borate.", "electronic_dielectric_constant": 3.04, "static_dielectric_constant": 9.69, "mean_born_charges_e": {"Al": 2.57, "Ba": 2.66, "Mg": 1.94, "N": -2.18, "O": -1.91, "Si": 2.84}}, "run_times": ["r²SCAN+rVV10 relaxation, perturbation theory with a field and Allen–Feldman sums in our DFT code (96 atoms): 372 s on 16 vCPUs (AMD EPYC)."]}